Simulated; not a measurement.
{"material": "amorphous Hf₄₂Si₂₄Zr₂₃Al₁₁ oxide", "nominal_atomic_percent": {"Al": 3.74, "Hf": 14.26, "O": 66.04, "Si": 8.15, "Zr": 7.81}, "how_its_cells_were_made": "The learned potential PET-MAD-S 1.6 cooled 6 melts of about 101 atoms (starting temperature 4100 to 4400 K) at 90 to 97 K/ps, with its pressure corrected to DFT's, to 45% of their starting temperature, and then to 300 K in a few ps. VASP, in r²SCAN+rVV10 without spin, then relaxed each glass's atoms and volume at 0 K. Springs kept the hot anions from pairing. So fast a quench leaves more disorder than a real glass has, and the composition may really crystallise or unmix.", "cell": "Number 1 of 6. One cell's values scatter about the glass's.", "atoms_in_the_cell": {"Al": 4, "Hf": 14, "O": 66, "Si": 8, "Zr": 8}, "structure": {"method": "A learned potential's quench, last relaxed in r²SCAN+rVV10 by our DFT code.", "cubic_cell_side_angstrom": 10.864, "positions_angstrom": {"Al": [[9.49, 6.67, 1.07], [4.49, 7.51, 9.57], [8.45, 6.98, 6.69], [1.02, 0.16, 5.22]], "Hf": [[4.5, 10.79, 1.33], [2.28, 2.24, 10.79], [7.93, 3.81, 8.47], [2.15, 9.47, 10.16], [5.18, 6.85, 6.11], [3.9, 7.7, 1.74], [0.92, 8.62, 2.67], [6.23, 5.61, 0.42], [7.44, 0.23, 9.59], [2.9, 2.22, 3.21], [4.23, 9.62, 4.47], [6.95, 7.62, 3.08], [3.88, 4.03, 5.59], [5.5, 2.52, 10.75]], "O": [[6.12, 1.38, 2.42], [5.4, 7.86, 4.4], [4.64, 3.33, 3.61], [2.88, 8.63, 3.28], [7.57, 6.21, 4.26], [8.44, 0.53, 5.48], [9.95, 2.82, 0.91], [6.82, 7.78, 6.77], [4.13, 8.67, 6.43], [2.63, 10.37, 5.74], [1.38, 8.5, 6.95], [9.73, 6.16, 5.6], [5.95, 0.19, 7.87], [4.18, 8.99, 0.09], [10.85, 0.93, 6.41], [1.58, 2.7, 1.81], [0.41, 10.31, 1.77], [7.81, 6.54, 1.45], [2.12, 4.11, 10.33], [9.15, 7.41, 10.22], [2.7, 6.0, 2.39], [4.85, 6.23, 8.21], [3.46, 4.14, 7.56], [3.87, 2.02, 5.86], [7.71, 9.15, 8.7], [5.57, 4.96, 5.69], [10.84, 5.65, 1.23], [6.22, 3.78, 1.49], [9.16, 0.94, 2.76], [8.91, 8.68, 5.85], [7.16, 2.22, 9.69], [7.26, 2.99, 3.99], [9.9, 3.84, 3.93], [5.79, 0.46, 10.77], [7.73, 9.43, 0.26], [3.98, 2.12, 1.27], [3.94, 2.03, 9.46], [9.86, 7.47, 7.77], [9.13, 0.64, 10.69], [3.91, 6.46, 0.02], [9.61, 2.91, 9.12], [3.3, 6.11, 5.16], [0.37, 9.51, 4.47], [8.61, 0.47, 7.86], [0.66, 1.43, 10.06], [3.16, 8.33, 8.72], [6.08, 10.42, 5.08], [7.86, 9.57, 2.99], [2.7, 0.15, 0.39], [4.97, 4.37, 10.04], [5.91, 3.52, 7.89], [9.9, 8.14, 1.97], [1.18, 1.42, 3.99], [7.97, 5.32, 7.11], [2.2, 4.13, 4.22], [7.62, 4.98, 10.03], [0.77, 6.59, 9.58], [0.97, 6.85, 4.11], [6.3, 7.42, 10.09], [0.23, 9.15, 9.61], [3.72, 0.38, 3.26], [5.23, 9.26, 2.43], [1.87, 8.07, 0.85], [2.87, 10.63, 8.21], [5.49, 6.56, 2.11], [8.79, 2.87, 6.57]], "Si": [[4.77, 4.58, 8.41], [10.05, 2.03, 10.37], [2.22, 5.79, 3.95], [9.32, 1.33, 6.65], [10.55, 7.69, 9.19], [7.69, 8.25, 10.03], [2.79, 9.27, 7.2], [6.06, 2.97, 2.92]], "Zr": [[10.57, 2.47, 2.76], [10.82, 7.87, 5.73], [7.41, 0.52, 3.77], [7.4, 9.85, 6.65], [9.33, 10.16, 1.52], [4.26, 1.23, 7.65], [1.71, 5.8, 0.3], [8.46, 4.55, 5.11]]}}, "density": {"method": "The volume that VASP's r²SCAN+rVV10 gave after the learned potential's quench.", "known_error": "It was 4% from the measured density (root mean square) in 45 oxide glasses and dense films.", "g_per_cm3": 5.98}, "thermal_conductivity": {"method": "Calculated by the harmonic theory of Allen and Feldman, in r²SCAN+rVV10 without spin, by our plane-wave PAW DFT code. That relaxed the cell's atoms again at its volume, to 0.003 eV/Å, and found its force constants by perturbation theory, at 500 eV and Γ. They were interpolated to 4×4×4 wavevectors, with the long-ranged forces of the Born charges. A mode's diffusivity sums its couplings to the others by the heat flux, and we gave that sum's delta function a Gaussian's standard deviation of 1.3 meV, which is four spacings of the lower half of the modes. The modes have Bose–Einstein statistics, and the structure is frozen at every temperature. Anharmonicity, the long free paths of sound waves, any electrons' heat and a film's interfaces are left out.", "known_error": "It usually reads low, and it failed its check on films. For about 55 bulk oxide glasses at room temperature, it gave a median 0.8 of the measured value, and 0.65 to 1.1 for eight in ten. About a quarter of those were measured as diffusivities, which we multiplied by our own heat capacities. For 19 oxide and nitride films the median was 0.8 too, but that range was 0.5 to 1.6, and it predicted the changes between one laboratory's films no better than assuming none. In–Zn and In–Ga–Zn oxides read 0.45 to 0.75, and no oxide of Hf or Zr could be checked. Other temperatures are nearly unchecked, and the cold values can be much lower still, as Si₃N₄'s was at 100 K.", "at_300_k_w_per_m_k": 0.732, "along_x_y_and_z_at_300_k_w_per_m_k": [0.701, 0.72, 0.775], "by_temperature_w_per_m_k": {"100 K": 0.352, "150 K": 0.491, "200 K": 0.595, "250 K": 0.673, "300 K": 0.732, "400 K": 0.809, "500 K": 0.854, "600 K": 0.882}}, "dielectric_response": {"method": "Perturbation theory in r²SCAN+rVV10 by our DFT code, on a shifted 2×2×2 mesh, with the ions' part from the harmonic modes at Γ. One soft mode can dominate that part in a cell.", "known_error": "These weren't themselves checked against measurements. In 356 oxide cells both constants were a median 2% above those of a method in VASP, whose static constant erred by about 25% against measured oxides. That one was 1.6 to 1.8 times too high for five of nine films with much La or Zr, and only 0.4 to 0.6 of the four highest measured constants, those of Nb₂O₅, SrTa₂O₆, LaLuO₃ and a bismuth borate.", "electronic_dielectric_constant": 3.63, "static_dielectric_constant": 13.4, "mean_born_charges_e": {"Al": 2.95, "Hf": 4.82, "O": -2.23, "Si": 3.56, "Zr": 4.95}}, "run_times": ["r²SCAN+rVV10 relaxation, perturbation theory with a field and Allen–Feldman sums in our DFT code (100 atoms): 611 s on 16 vCPUs (AMD EPYC)."]}